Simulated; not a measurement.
{"formula": "Mn6CoIr", "space_group": "Cmmm", "property": "relaxed structure and formation energy", "method": {"name": "r²SCAN", "program": "dft", "known_error": "On magnetic metals in our tests, it missed measured formation enthalpies by 0.08 eV per atom and volumes by 2% on average. Its competing phases and elements may have used any of our builds. Put on one zero, their energies agreed within 0.13 meV per atom in nine of ten, but about one magnetic run in fifty ended in another state."}, "notes": ["A learned potential took the relaxation's first steps, and DFT finished it. No distortion of lower symmetry was looked for, except any that an order of spins or orbitals brings, so the crystal may be unstable against one.", "The values with spin–orbit coupling rest on a further run, with no atom moved and the spins started along c. All the others leave it out.", "The hull is built from a list of measured and predicted phases of these elements, in the same method. Most of those were relaxed by a learned potential and then loosely by DFT, which in a few left the potential's cell as it was.", "In our tests the cohesive energies of 22 transition metals missed by 0.4 eV per atom on average, and a compound carries its elements' errors in proportion.", "The states at the Fermi level are averaged over about 0.1 eV.", "A label such as Mn1 counts that element's sites, in the structure's order.", "The formation energy is relative to antiferromagnetic δ-Mn (lower in r²SCAN than its usual form), ferromagnetic fcc Co (lower in r²SCAN than its usual form) and fcc Ir.", "Our list of phases has no other structure of this formula, so none was compared.", "r²SCAN puts the magnetic metals Cr, Fe and Co too low in energy beside many of their compounds, so one that has been made can seem unstable, most of all where that element is among its competing phases. In our tests, the formation energies of CoSb, Co₂P, Zr₂Co, HfCo₂, FeGe, FeSi and Cr₃Si lay about 0.1 to 0.2 eV per atom above measured ones, but those of Pt's alloys with Cr or Fe (CrPt₃, FePt, FePt₃ and Fe₃Pt) lay about as far below.", "A non-collinear magnetic order, of which none was calculated, may be lower.", "r²SCAN can give a metal moments that are too large, or that the real one lacks, and can choose the wrong order.", "r²SCAN's large moments on Mn made several metals' volumes over 5% too large in our tests."], "values": {"formation_energy_eV_per_atom": -0.222, "energy_above_hull_meV_per_atom": 45, "cohesive_energy_eV_per_atom": 4.12, "band_gap_eV": 0.0, "states_at_fermi_level_per_eV_per_atom": 0.56, "unenhanced_sommerfeld_coefficient_mJ_per_K2_per_mol_of_atoms": 1.31, "density_g_per_cm3": 8.87, "volume_Å3_per_atom": 13.59, "magnetic_order": "ferrimagnetic", "kind_of_order_is_decided_in_this_method": true, "net_moment_μB_per_formula_unit": 8.5, "formation_energy_with_spin_orbit_eV_per_atom": -0.219, "band_gap_with_spin_orbit_eV": 0.0, "states_at_fermi_level_with_spin_orbit_per_eV_per_atom": 0.56, "dimensions_of_bonding": 3, "is_polar": false, "nearest_neighbours_Å": {"Mn–Co": 2.56, "Mn–Mn": 2.62, "Mn–Ir": 2.63}, "neighbours": {"Mn1": "8 Mn (4 at 2.63 and 4 at 2.83 Å), 2 Co at 2.63 Å and 2 Ir at 2.63 Å [cuboctahedron]", "Mn2": "2 Co at 2.56 Å, 8 Mn (2 at 2.62, 2 at 2.63 and 4 at 2.83 Å) and 2 Ir at 2.69 Å", "Mn3": "8 Mn (2 at 2.62 and 6 at 2.63 Å), 2 Ir at 2.77 Å and 2 Co at 2.89 Å [cuboctahedron]", "Co": "12 Mn (4 at 2.56, 4 at 2.63 and 4 at 2.89 Å) [cuboctahedron]", "Ir": "12 Mn (4 at 2.63, 4 at 2.69 and 4 at 2.77 Å) [cuboctahedron]"}, "shortest_distances_of_other_pairs_Å": {"Co–Ir": 3.41, "Co–Co": 3.99, "Ir–Ir": 3.99}, "lowest_mixture_of_other_formulas": [{"formula": "Mn3Ir", "space_group": "Pm-3m", "share_of_atoms": 0.5, "formation_energy_eV_per_atom": -0.363, "structure_is_by_analogy": true}, {"formula": "Mn2Co", "space_group": "I4/mmm", "share_of_atoms": 0.375, "formation_energy_eV_per_atom": -0.227, "structure_is_from": "our own calculations"}, {"formula": "Mn", "share_of_atoms": 0.125}], "energy_above_that_mixture_meV_per_atom": 45}, "structure": {"cell": {"a": 6.812, "b": 7.995, "c": 3.993}, "sites": [["Mn", "4e", 0.25, 0.25, 0], ["Mn", "4h", 0.2342, 0, 0.5], ["Mn", "4j", 0, 0.2605, 0.5], ["Co", "2a", 0, 0, 0], ["Ir", "2b", 0.5, 0, 0]], "relaxed_in": "r²SCAN", "before_relaxation": {"source": "a calculated one from the Alexandria database", "space_group": "P4/mmm", "cell": {"a": 5.127, "c": 3.624}, "sites": [["Mn", "2e", 0, 0.5, 0.5], ["Mn", "4j", 0.2419, 0.2419, 0], ["Co", "1b", 0, 0, 0.5], ["Ir", "1d", 0.5, 0.5, 0.5]]}}, "notes_on_the_results": {"notes": ["The crystal's relaxation began in space group P4/mmm with 8 atoms in the primitive cell, and didn't keep that symmetry."]}, "run_times": {"relaxation_and_ground_state": ["The learned potential PET-OMat, first guess at the structure, which DFT may not use (8 atoms): 8 s on 4 vCPUs (AMD EPYC).", "r²SCAN single point, 45 runs (spin-polarised): from 8 s (8 atoms, 90 k-points) to 82 s (8 atoms, 300 k-points, light settings) on 4 vCPUs (AMD EPYC), summing to 18 min.", "r²SCAN single point, 8 runs (spin-polarised): from 14 s (8 atoms, 720 k-points) to 37 s (16 atoms, 192 k-points, light settings) on 16 vCPUs (AMD EPYC), summing to 2.8 min.", "r²SCAN relaxation, 9 runs (spin-polarised): from 10 s (8 atoms, 350 k-points, 2 steps) to 32 s (8 atoms, 350 k-points, 14 steps) on 16 vCPUs (AMD EPYC), summing to 3.0 min.", "r²SCAN single point with band energies (8 atoms, 900 k-points, bands at 336 k-points, spin-polarised): 21 s on 16 vCPUs (AMD EPYC).", "r²SCAN single point with density of states (8 atoms, 216 k-points, 1,728-point k-mesh for the density of states, spin-polarised): 14 s on 16 vCPUs (AMD EPYC).", "r²SCAN+SOC single point with density of states (8 atoms, 216 k-points, 1,728-point k-mesh for the density of states): 44 s on 16 vCPUs (AMD EPYC).", "Together these used 3.1 vCPU-hours."]}}